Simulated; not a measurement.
{"formula": "BaLuCuS3", "space_group": "Cmcm", "property": "orbital make-up of the electronic states", "method": {"name": "r²SCAN, with Löwdin's projections of the states", "program": "our DFT code", "known_error": "In our tests on 61 crystals, our DFT code and VASP agreed within 0.05 eV on a centre and 1 point on a share nine times in ten, but another choice of orbitals often changes a share by 10 to 60% of itself, and typically moves a centre by 0.1 eV, or by 0.3 for an early metal's d and 0.7 for a metal's p."}, "notes": ["Our DFT code projects the states on free atoms' orbitals, made orthogonal by Löwdin's method, and our own script averages over energy, so counts and shares are approximate.", "A shell's centre is the mean energy of the middle 80% of its filled states, over all its element's atoms, and its marks are the means around their 10% and 90% points. Its count includes its share of the bonds, so a formally empty shell has one too.", "Energies are from the valence-band top, and states are counted down to −12 eV, or −17 for Ba 5p, Lu 5d and S 3p. A shell may have gaps between its marks, so its centre is a mean and needn't be a level. Weight in a distant band can pull a mark far out, and the centre too.", "The shares of the highest filled and the lowest empty state are means over any states that are degenerate with them. Those within 0.3 eV can differ, since a flatter band nearby can outweigh that state.", "The rest of the states lies in shells that aren't named, such as most elements' outer s, or in no orbital, as between the atoms. Most metals' empty p shells aren't projected on, so their neighbours' counts and shares take in part of that weight.", "The empty d shell of Ba is projected on for the shares, and not for the counts.", "The d shells of Ba and Lu are wide enough to take in part of the neighbours' states, so their weight in the filled states can be too high.", "r²SCAN puts Lu's filled 4f levels too high, so their centre is too shallow.", "These states are calculated without spin–orbit coupling, which would split Ba 5p and Lu 4f.", "The remaining notes are on the crystal's structure and ground state.", "r²SCAN puts Cu's and Ag's filled d levels too high, so such a compound's gap is typically 0.6 to 1.1 eV too narrow, and can close."], "values": {"filled_shells": {"Ba 5p": {"electrons_per_atom": 6.0, "centre_eV": -12.93, "lower_mark_eV": -13.9, "upper_mark_eV": -12.1}, "Lu 5d": {"electrons_per_atom": 2.0, "centre_eV": null, "lower_mark_eV": null, "upper_mark_eV": -1.2}, "Lu 4f": {"electrons_per_atom": 14.0, "centre_eV": -4.53, "lower_mark_eV": -4.6, "upper_mark_eV": -4.4}, "Cu 3d": {"electrons_per_atom": 9.7, "centre_eV": -1.87, "lower_mark_eV": -3.5, "upper_mark_eV": -0.6}, "S 3p": {"electrons_per_atom": 5.0, "centre_eV": -3.01, "lower_mark_eV": -4.7, "upper_mark_eV": -0.9}}, "shares_within_0.3_eV_of_the_valence_band_top_percent": {"S 3p": 52, "Cu 3d": 42, "Ba 5d": 2, "Lu 5d": 1, "Lu 4f": 1, "the rest": 2}, "shares_within_0.3_eV_of_the_conduction_band_bottom_percent": {"Ba 5d": 43, "Lu 5d": 38, "S 3p": 6, "Cu 3d": 5, "the rest": 8}, "shares_of_the_highest_filled_state_percent": {"S 3p": 58, "Cu 3d": 39, "Ba 5d": 1, "Lu 4f": 1, "the rest": 1}, "shares_of_the_lowest_empty_state_percent": {"Ba 5d": 43, "Lu 5d": 38, "Cu 3d": 7, "S 3p": 4, "the rest": 8}}, "structure": {"cell": {"a": 3.96, "b": 13.504, "c": 10.054}, "sites": [["Ba", "4c", 0, 0.2563, 0.25], ["Lu", "4a", 0, 0, 0], ["Cu", "4c", 0, 0.5328, 0.25], ["S", "4c", 0, 0.9359, 0.25], ["S", "8f", 0, 0.3703, 0.5597]], "relaxed_in": "r²SCAN", "starting_structure": "a calculated one, made by putting other elements into a structure from the Materials Project or the Crystallography Open Database and relaxing it with the learned potential PET-OMat"}, "ground_state": {"method": "r²SCAN", "program": "our DFT code", "energy_above_hull_meV_per_atom": 0, "magnetic_order": "none"}, "notes_on_the_results": {"notes": ["Part of Lu 5d lies far down, among the s bands, which pull its lower mark down to −12.8 eV, and can pull its centre too, which comes out at −4.51 eV, so neither is given as a value.", "The highest energy at which Ba 5p holds most of the states is −12.54 eV, with no empty range between that and the next filled states."]}, "run_times": {"this_property": ["Our DFT code, r²SCAN single point with density of states, 2 runs (12 atoms, 147 k-points, 1,350-point k-mesh for the density of states): 57 to 84 s each on 16 vCPUs (Intel Xeon).", "Of these, the runs added for the analysis of the shells (methods run: r²SCAN) used 22 vCPU-minutes.", "Of these, the runs added for the analysis of the band edges (methods run: r²SCAN) used 15 vCPU-minutes.", "A calculation may also rest on runs that weren't added for it."]}}